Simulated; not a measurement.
{"formula": "C10H6Br2Cl2CuF2N2", "space_group": "P2_1/c", "property": "refractive index and optical absorption", "method": {"name": "r²SCAN+rVV10 by independent particles, moved to HSE06's gap, without excitons, local fields, phonons or spin–orbit coupling", "program": "dft", "known_error": "We have no test on magnets, and in our tests on 54 other crystals with direct gaps over 1.2 eV, it missed the refractive index measured below the gap by 3% on average."}, "notes": ["In a magnet one shift for all transitions is crude, and those within an ion's own shell, which colour many such crystals, are missing. Local fields, which are strong in a molecule or a molecular ion, would lower the index most along its bonds, and can halve the birefringence.", "The onsets share the error of HSE06's gap. In our tests on 44 magnetic insulators of 3d metals, HSE06 missed the measured gap, mostly an edge of absorption, by 0.7 eV on average, and was usually too wide.", "The remaining notes are on the crystal's structure and ground state.", "r²SCAN binds monovalent Cu in halides too weakly against divalent Cu and the metal, by 0.3 to 0.5 eV for each Cu atom in our tests against measurement. So it makes the real CuCl, CuBr and CuI unstable, and halides with less Cu too stable.", "Without a U, the gap in r²SCAN+rVV10 of a compound with moments on an open d shell can be several times too narrow.", "r²SCAN+rVV10 can choose the wrong magnetic order, or give one to a crystal that really has none."], "caution": "The crystal's structure or ground state is in some doubt; see the notes after the results.", "values": {"refractive_index_at_long_wavelengths": 1.81, "electronic_permittivity": 3.26, "refractive_index_at_589_nm": 1.85, "refractive_index_at_589_nm_by_polarisation": {"at 41° from c": 1.7, "along b": 1.87, "at 27° from a": 1.97}, "birefringence_at_long_wavelengths": 0.257, "birefringence_at_589_nm": 0.27, "abbe_number": 24, "onset_of_direct_absorption_at_1_per_μm_eV": 3.6, "onset_above_band_gap_eV": 0.3, "onset_of_direct_absorption_at_10_per_μm_eV": 4.59, "direct_absorption_at_589_nm_per_μm": 0, "efficiency_of_an_ideal_solar_cell_0.5_μm_thick_by_direct_absorption_percent": 0.7}, "structure": {"cell": {"a": 5.886, "b": 11.82, "c": 9.817, "beta": 104.26}, "sites": [["Cu", "2a", 0, 0, 0], ["C", "4e", -0.0021, 0.2285, 0.0956], ["C", "4e", 0.0502, 0.1573, 0.6141], ["C", "4e", 0.2205, 0.1132, 0.5533], ["C", "4e", 0.2617, 0.2014, 0.9597], ["C", "4e", 0.3269, 0.1863, 0.4781], ["N", "4e", 0.0962, 0.1606, 0.0184], ["H", "4e", 0.0395, 0.6055, 0.8242], ["H", "4e", 0.274, 0.0255, 0.5664], ["H", "4e", 0.3477, 0.1436, 0.9025], ["Br", "4e", 0.2153, 0.6586, 0.3151], ["Cl", "4e", 0.3129, 0.5413, 0.6797], ["F", "4e", 0.5015, 0.15, 0.4243]], "relaxed_in": "r²SCAN+rVV10", "starting_structure": "a measured one from the Crystallography Open Database"}, "ground_state": {"method": "r²SCAN+rVV10", "program": "dft", "energy_above_hull_meV_per_atom": 288, "magnetic_order": "ferromagnetic", "kind_of_order_is_decided_in_this_method": false}, "notes_on_the_results": {"notes": ["Every transition is moved up by 1.38 eV, which makes the least direct gap 3.51 eV, as in HSE06. The band gap in HSE06 is 3.30 eV, and without a phonon or the flip of a spin nothing is absorbed between the two.", "The transition across r²SCAN+rVV10's least direct gap, at Γ, is forbidden or nearly so: its Kane energy 2|p|²/m is under 0.01 eV. The first transition at that point whose mean Kane energy is 1 eV or more lies 1.10 eV higher.", "The polarisations' onsets lie close together: their spread, from where one reaches 1 per μm to where all do, is 0.04 eV.", "Up to 11 eV, the mean ε₂, smoothed by 0.1 eV, has peaks of 1.9 at 4.8 eV, 3.5 at 6.4 eV, 2.1 at 8.5 eV and 3.8 at 10.6 eV.", "The remaining notes are on the crystal's structure and ground state.", "Its cell's c ends 6% shorter than in the measured structure from which it began. The calculation leaves out thermal and zero-point expansion.", "The magnetic order is undecided, since the lowest states are too close to rank with confidence."]}, "run_times": {"this_property": ["HSE06 single point with band energies (50 atoms, 12 k-points, bands at 7 k-points, spin-polarised): 91 s on 32 vCPUs (Intel Xeon).", "r²SCAN+rVV10 single point with independent-particle optics (50 atoms, 96 k-points, 262 bands, k·p interpolation between the k-points, spin-polarised): 5.2 min on 16 vCPUs (Intel Xeon).", "r²SCAN+rVV10 single point with independent-particle optics (50 atoms, 96 k-points, 1 k-point for the optics, 70 empty bands, spin-polarised): 3.7 min on 16 vCPUs (Intel Xeon).", "Together these used 3.2 vCPU-hours."]}}